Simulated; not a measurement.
{"material": "amorphous B₀.₆Hf₀.₄O₁.₇ on monolayer MoTe₂", "family": "amorphous insulators on monolayer channels", "design": {"channel": "MoTe2", "host": "B", "guest": "Hf", "share": 0.4, "nitrogen": 0}, "what": "one cell of amorphous B₀.₆Hf₀.₄O₁.₇", "formula": "Hf17B26O73", "method": "Quenched from the melt with the learned potential PET-MAD, which also gave the vibrations, and relaxed with its cell in r²SCAN (our DFT code). The gap with vibrations is from one snapshot, so its difference from the gap at rest is noisy. A gap is at Γ. It passes over one filled level for every 20 anions, and up to as many empty ones that are spread over fewer than ten atoms. The optical permittivity is from r²SCAN in VASP.", "check_against_measurements": {"summary": "This method failed its check, against 20 barriers for holes by photoemission on MoS₂ and WS₂ of one or more layers. A change of insulator was 1.31 eV off (root mean square), where 0.5 was allowed and predicting no change gives 1.28. The values were 1.0 eV off, and the worst, one each of TiO₂ and ZnO, 2.5 eV. Three changes of channel on silica were 0.95 eV off, against 0.57. Six conduction edges by internal photoemission were from 0.4 eV too low to 1.4 eV too high. These figures are from before hydrogen was tethered to the anions in the melt. The channel's gap, which the barrier for electrons subtracts, is unchecked, as are the density, the permittivity and the bonds.", "properties": {}}, "caveats": ["By our own rule, a cell is partly crystallised if its cations' strongest Bragg peak is over half a perfect crystal's. Glassy ones have 0.15 to 0.4 of it, and some lie between.", "The hybrid's gaps of these glasses can miss those of real films by about 2 eV either way. Silica's is 9.9 eV against a measured 8.9 (Afanas'ev and Stesmans, 2000)."], "quench_ps": 14.7, "partly_crystallised": false, "density_g_cm3": 5.011, "optical_permittivity_zz": 2.933, "gap_ev": {"r2scan": 5.299, "hse06": 6.095, "dielectric_dependent_pbe0": 7.792, "dielectric_dependent_pbe0_with_vibrations": 7.829}, "cations": {"B": {"anions_around": 3.038, "median_bond_angstrom": 1.369}, "Hf": {"anions_around": 6.412, "median_bond_angstrom": 2.122}}, "largest_force_left_ev_angstrom": 0.025, "structure_from_learned_potential": {"lattice_angstrom": [[11.393, 0.0, 0.0], [0.0, 11.393, 0.0], [0.0, 0.0, 11.393]], "sites_fractional": [["O", 0.6579, 0.002, 0.1142], ["O", 0.2154, 0.6005, 0.5101], ["O", 0.4141, 0.8942, 0.8709], ["O", 0.5048, 0.1605, 0.0997], ["O", 0.2568, 0.5311, 0.1284], ["O", 0.7882, 0.6776, 0.7012], ["O", 0.8454, 0.197, 0.8424], ["Hf", 0.835, 0.6297, 0.8704], ["O", 0.9485, 0.5443, 0.5539], ["O", 0.8505, 0.3374, 0.9938], ["O", 0.6767, 0.3903, 0.8283], ["O", 0.1815, 0.9137, 0.2229], ["O", 0.5011, 0.2806, 0.713], ["O", 0.5995, 0.8281, 0.0361], ["B", 0.9952, 0.2408, 0.4417], ["O", 0.1413, 0.0589, 0.6788], ["Hf", 0.6611, 0.2165, 0.7892], ["B", 0.3583, 0.5705, 0.0808], ["O", 0.9979, 0.7365, 0.4411], ["O", 0.1582, 0.8658, 0.8622], ["O", 0.8632, 0.6574, 0.3036], ["Hf", 0.8109, 0.3549, 0.315], ["Hf", 0.9086, 0.6809, 0.1321], ["B", 0.9837, 0.413, 0.7678], ["Hf", 0.5007, 0.9955, 0.0011], ["O", 0.084, 0.0104, 0.0709], ["B", 0.4254, 0.996, 0.5796], ["O", 0.902, 0.0422, 0.6826], ["O", 0.7186, 0.8277, 0.2171], ["B", 0.4273, 0.2503, 0.095], ["B", 0.2285, 0.5443, 0.6141], ["B", 0.8807, 0.2304, 0.9546], ["O", 0.3635, 0.7944, 0.4004], ["O", 0.9604, 0.5265, 0.7886], ["Hf", 0.9922, 0.6914, 0.6431], ["O", 0.3723, 0.6932, 0.0597], ["B", 0.185, 0.9955, 0.3142], ["O", 0.8909, 0.5353, 0.0154], ["O", 0.9418, 0.3626, 0.6602], ["O", 0.9254, 0.9946, 0.4225], ["Hf", 0.3668, 0.79, 0.2086], ["O", 0.9418, 0.1538, 0.0256], ["B", 0.4465, 0.8698, 0.7593], ["O", 0.3855, 0.2999, 0.1945], ["O", 0.305, 0.2687, 0.3795], ["B", 0.6074, 0.4846, 0.8439], ["O", 0.2164, 0.6861, 0.2629], ["O", 0.4898, 0.9194, 0.5105], ["O", 0.0046, 0.8302, 0.1458], ["Hf", 0.2394, 0.0067, 0.816], ["B", 0.3984, 0.2551, 0.3059], ["B", 0.8846, 0.4264, 0.0661], ["B", 0.8527, 0.0771, 0.3801], ["O", 0.9154, 0.856, 0.6206], ["O", 0.381, 0.2832, 0.9855], ["O", 0.4942, 0.4958, 0.8134], ["O", 0.9913, 0.7475, 0.8139], ["Hf", 0.366, 0.3842, 0.7757], ["O", 0.0448, 0.331, 0.8262], ["O", 0.0996, 0.2687, 0.3801], ["B", 0.8409, 0.9429, 0.6623], ["B", 0.3327, 0.1931, 0.9213], ["O", 0.5597, 0.7349, 0.4645], ["O", 0.5283, 0.4215, 0.5038], ["O", 0.9008, 0.4179, 0.1831], ["O", 0.419, 0.1087, 0.5594], ["B", 0.0829, 0.9155, 0.1428], ["B", 0.1897, 0.5762, 0.8319], ["O", 0.6887, 0.5001, 0.3731], ["O", 0.3294, 0.0796, 0.961], ["O", 0.9354, 0.3623, 0.4567], ["O", 0.7818, 0.7396, 0.4638], ["O", 0.2524, 0.4853, 0.8656], ["Hf", 0.5725, 0.6452, 0.0548], ["O", 0.5838, 0.0931, 0.8804], ["B", 0.1009, 0.7622, 0.8625], ["O", 0.1295, 0.8107, 0.5969], ["Hf", 0.1818, 0.7509, 0.4342], ["O", 0.6584, 0.585, 0.9018], ["O", 0.0814, 0.0948, 0.8824], ["Hf", 0.0412, 0.975, 0.5537], ["O", 0.0169, 0.1754, 0.5455], ["O", 0.5263, 0.7945, 0.7176], ["O", 0.0614, 0.5994, 0.1538], ["Hf", 0.0045, 0.1824, 0.7301], ["O", 0.7181, 0.2646, 0.2022], ["Hf", 0.6741, 0.68, 0.3141], ["O", 0.5156, 0.7007, 0.2334], ["O", 0.4202, 0.9388, 0.1541], ["B", 0.9413, 0.4284, 0.5569], ["O", 0.676, 0.1732, 0.626], ["B", 0.468, 0.8131, 0.4589], ["O", 0.7383, 0.0596, 0.3522], ["O", 0.2911, 0.2143, 0.8126], ["O", 0.6834, 0.3097, 0.44], ["O", 0.4597, 0.5103, 0.065], ["O", 0.7243, 0.927, 0.665], ["B", 0.0331, 0.0838, 0.9921], ["B", 0.1999, 0.216, 0.3544], ["Hf", 0.5399, 0.2402, 0.5446], ["B", 0.8863, 0.7138, 0.4061], ["O", 0.8992, 0.1917, 0.3634], ["B", 0.6668, 0.8811, 0.1256], ["O", 0.1703, 0.9467, 0.4238], ["O", 0.3753, 0.9444, 0.6823], ["Hf", 0.6703, 0.7722, 0.6161], ["O", 0.7071, 0.6045, 0.1522], ["O", 0.4984, 0.2013, 0.3457], ["O", 0.2934, 0.4481, 0.6328], ["Hf", 0.6285, 0.1307, 0.239], ["B", 0.1738, 0.6036, 0.1796], ["O", 0.2038, 0.1095, 0.2934], ["O", 0.1631, 0.5962, 0.7079], ["B", 0.6272, 0.4191, 0.4414], ["O", 0.8347, 0.7499, 0.9877], ["O", 0.157, 0.6645, 0.9057]]}, "structure_after_r2scan": {"lattice_angstrom": [[11.183, 0.166, -0.013], [0.166, 11.409, 0.324], [-0.013, 0.324, 11.657]], "sites_fractional": [["O", 0.6581, 0.9951, 0.1199], ["O", 0.2233, 0.62, 0.5086], ["O", 0.4252, 0.8959, 0.8674], ["O", 0.5058, 0.1575, 0.0935], ["O", 0.2616, 0.5356, 0.142], ["O", 0.7877, 0.6805, 0.7018], ["O", 0.8496, 0.1983, 0.8515], ["Hf", 0.8393, 0.6312, 0.8715], ["O", 0.945, 0.5486, 0.5524], ["O", 0.8696, 0.3411, 0.9895], ["O", 0.6779, 0.3881, 0.8392], ["O", 0.1401, 0.9169, 0.2596], ["O", 0.5065, 0.2858, 0.7093], ["O", 0.6035, 0.8256, 0.0416], ["B", 0.9853, 0.2507, 0.453], ["O", 0.1432, 0.0646, 0.6811], ["Hf", 0.6648, 0.2206, 0.7928], ["B", 0.3646, 0.5696, 0.0912], ["O", 0.9994, 0.7376, 0.4362], ["O", 0.1595, 0.8636, 0.8506], ["O", 0.8695, 0.6413, 0.3104], ["Hf", 0.809, 0.3593, 0.3044], ["Hf", 0.899, 0.6827, 0.1342], ["B", 0.9831, 0.4116, 0.7638], ["Hf", 0.5036, 0.9934, 0.001], ["O", 0.0933, 0.9955, 0.072], ["B", 0.4272, 0.9927, 0.5797], ["O", 0.9053, 0.0297, 0.7009], ["O", 0.7359, 0.813, 0.2099], ["B", 0.4183, 0.2424, 0.0869], ["B", 0.234, 0.5585, 0.6107], ["B", 0.8915, 0.2313, 0.9579], ["O", 0.3663, 0.8028, 0.3903], ["O", 0.9615, 0.5244, 0.7869], ["Hf", 0.9866, 0.693, 0.6379], ["O", 0.3792, 0.6912, 0.0625], ["B", 0.1609, 0.0087, 0.3306], ["O", 0.8995, 0.5373, 0.0171], ["O", 0.9318, 0.3671, 0.6621], ["O", 0.9431, 0.0039, 0.4198], ["Hf", 0.3715, 0.7837, 0.2071], ["O", 0.9519, 0.1496, 0.0292], ["B", 0.4536, 0.8677, 0.7588], ["O", 0.3665, 0.2818, 0.1824], ["O", 0.3009, 0.2528, 0.3713], ["B", 0.607, 0.483, 0.8552], ["O", 0.2156, 0.6951, 0.2609], ["O", 0.4862, 0.916, 0.5101], ["O", 0.9835, 0.8354, 0.1551], ["Hf", 0.2443, 0.0057, 0.8156], ["B", 0.39, 0.2386, 0.2937], ["B", 0.8991, 0.4244, 0.0638], ["B", 0.8635, 0.0846, 0.3755], ["O", 0.9001, 0.86, 0.6082], ["O", 0.374, 0.2795, 0.9773], ["O", 0.4904, 0.4938, 0.827], ["O", 0.9896, 0.7494, 0.8036], ["Hf", 0.3674, 0.3857, 0.7761], ["O", 0.0495, 0.3249, 0.8171], ["O", 0.0986, 0.2814, 0.4074], ["B", 0.8343, 0.9452, 0.6652], ["B", 0.3312, 0.1905, 0.9147], ["O", 0.5631, 0.7373, 0.4617], ["O", 0.5228, 0.4141, 0.495], ["O", 0.9151, 0.4065, 0.1785], ["O", 0.4316, 0.107, 0.5619], ["B", 0.0651, 0.9158, 0.1589], ["B", 0.1853, 0.5733, 0.8232], ["O", 0.6842, 0.4945, 0.3695], ["O", 0.3301, 0.0764, 0.9577], ["O", 0.918, 0.3691, 0.4619], ["O", 0.7839, 0.7316, 0.4605], ["O", 0.2411, 0.4748, 0.8582], ["Hf", 0.581, 0.6404, 0.0585], ["O", 0.5876, 0.0953, 0.8834], ["B", 0.1018, 0.7618, 0.8511], ["O", 0.1215, 0.8139, 0.5919], ["Hf", 0.1777, 0.7704, 0.4271], ["O", 0.6598, 0.5807, 0.908], ["O", 0.0869, 0.0899, 0.8856], ["Hf", 0.0404, 0.9805, 0.5636], ["O", 0.9951, 0.1776, 0.5549], ["O", 0.5331, 0.791, 0.7172], ["O", 0.0613, 0.6082, 0.1564], ["Hf", 0.9999, 0.1803, 0.7331], ["O", 0.7166, 0.2736, 0.1944], ["Hf", 0.6783, 0.6727, 0.3199], ["O", 0.5237, 0.6961, 0.2338], ["O", 0.4076, 0.9347, 0.1443], ["B", 0.9303, 0.4333, 0.5576], ["O", 0.6926, 0.1852, 0.6334], ["B", 0.4677, 0.8154, 0.4539], ["O", 0.7513, 0.0615, 0.3417], ["O", 0.2947, 0.2135, 0.8054], ["O", 0.6756, 0.2984, 0.4237], ["O", 0.4682, 0.5062, 0.0788], ["O", 0.7145, 0.9366, 0.6649], ["B", 0.0424, 0.0763, 0.9952], ["B", 0.1856, 0.2202, 0.3587], ["Hf", 0.5475, 0.2375, 0.5493], ["B", 0.8904, 0.7029, 0.4048], ["O", 0.9016, 0.2024, 0.3643], ["B", 0.6738, 0.8746, 0.1261], ["O", 0.1821, 0.9648, 0.4418], ["O", 0.376, 0.9416, 0.6811], ["Hf", 0.6755, 0.7816, 0.6097], ["O", 0.7174, 0.5965, 0.1583], ["O", 0.4962, 0.1875, 0.3299], ["O", 0.3047, 0.4628, 0.6329], ["Hf", 0.6334, 0.1338, 0.23], ["B", 0.1749, 0.6111, 0.1855], ["O", 0.1636, 0.122, 0.2952], ["O", 0.1607, 0.6016, 0.7011], ["B", 0.6205, 0.409, 0.4308], ["O", 0.8317, 0.7489, 0.9823], ["O", 0.1596, 0.661, 0.8942]]}, "run_times": ["r²SCAN and HSE06 on the channel in our DFT code, 2 runs (3 to 12 atoms): 17 to 235 s each on 16 vCPUs (AMD EPYC, Intel Xeon).", "melt, quench and vibrations of the glass with PET-MAD, 6 runs (116 atoms): 936 to 1,379 s each on 4 vCPUs (Intel Xeon).", "r²SCAN relaxation of the glass in our DFT code, 6 runs (116 atoms): 225 to 926 s each on 16 vCPUs (AMD EPYC).", "levels of the glass in our DFT code, once with HSE06 and twice with dielectric-dependent PBE0, 6 runs (116 atoms): 407 to 708 s each on 16 vCPUs (AMD EPYC, Intel Xeon).", "melt and quench of the film with PET-MAD, 16 runs (174 atoms): 967 to 1,529 s each on 4 vCPUs (Intel Xeon).", "relaxation of the sheet on the film with PET-MAD and D3, 16 runs (210 atoms): 500 to 803 s each on 4 vCPUs (AMD EPYC).", "r²SCAN+rVV10 relaxation of the stack in our DFT code, 16 runs (210 atoms): 131 to 244 s each on 16 vCPUs (AMD EPYC)."]}